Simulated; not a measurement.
{"formula": "BaSrMgSbP", "space_group": "Cmc2_1", "property": "surface energy and band edges", "of": {"face": "(1 3 0)", "termination": "Sr, with Mg at 0.39 Å beneath it as cut"}, "method": {"name": "r²SCAN+rVV10 on a slab, with HSE06 for the band edges that are marked so", "program": "dft", "known_error": "In our tests on ten faces, ionisation energies were on average 0.4 eV off in HSE06 and 0.8 in r²SCAN, and up to 1.1 and 1.7 too low (MgO), and seven faces' affinities 0.3 and 0.4 eV off on average, and up to 0.9 and 1.2; the surface energy is untested."}, "notes": ["The cut breaks 4.5 Sr–Sb (3.34 to 3.35 Å), 2.2 Ba–P (3.29 Å), 2.2 Ba–Sb (3.53 Å) and 2.2 Mg–P (2.63 Å) bonds per nm², for the two new faces together.", "The slab is bare and stoichiometric. A learned potential (PET-OMat) chose its cut and starting positions, from which r²SCAN+rVV10 relaxed it, with its middle held. A reconstruction may have been missed.", "The values leave out spin–orbit coupling.", "The remaining notes are on the crystal's structure and ground state.", "Without spin–orbit coupling, a narrow gap in r²SCAN+rVV10 of a compound of Sb, Te, Hg or Tl can be too wide as well as too narrow."], "values": {"surface_energy_J_per_m2": 0.7, "ionisation_energy_eV": 3.06, "electron_affinity_eV": 2.13, "ionisation_energy_hse06_eV": 3.16, "electron_affinity_hse06_eV": 1.98, "gap_at_face_eV": 0.92, "tensile_surface_stress_averaged_over_directions_N_per_m": 0.4, "outer_atoms_move_out_from_slab_middle_A": {"Sr": -0.07}}, "structure": {"cell": {"a": 4.579, "b": 17.342, "c": 8.055}, "sites": [["Ba", "4a", 0, 0.2185, 0], ["Sr", "4a", 0, 0.0365, 0.3668], ["Mg", "4a", 0, 0.4062, 0.2059], ["Sb", "4a", 0, 0.4329, 0.572], ["P", "4a", 0, 0.1592, 0.6277]], "relaxed_in": "r²SCAN+rVV10", "starting_structure": "a calculated one from the Open Quantum Materials Database", "slab": {"atoms": 50, "thickness_A": 17.9, "surface_cell": {"a": 8.06, "b": 11.06, "gamma": 90.0}}}, "ground_state": {"method": "r²SCAN+rVV10", "program": "dft", "energy_above_hull_meV_per_atom": 19, "magnetic_order": "none"}, "run_times": {"this_property": ["The learned potential PET-OMat, first guess at the structure, which DFT may not use (10 atoms): 8 s on 4 vCPUs (Intel Xeon).", "The learned potential PET-OMat, screening and relaxations of candidate slabs, 3 runs (at most 128 atoms): from 33 s (1 face) to 4.8 min (13 faces) on 16 vCPUs, summing to 6.2 min.", "r²SCAN+rVV10 relaxation in a fixed cell, 6 runs (cell with vacuum): from 21 s (20 atoms, 15 k-points, 5 steps) to 4.0 min (80 atoms, 6 k-points, 6 steps) on 16 vCPUs (Intel Xeon), summing to 9.0 min.", "r²SCAN+rVV10 single point, 8 runs (cell with vacuum): from 19 s (20 atoms, 28 k-points) to 2.3 min (80 atoms, 8 k-points) on 16 vCPUs (Intel Xeon), summing to 6.6 min.", "r²SCAN+rVV10 single point, 4 runs: from 22 s (20 atoms, 8 k-points, cell with vacuum) to 40 s (10 atoms, 120 k-points) on 4 vCPUs (Intel Xeon), summing to 2.3 min.", "r²SCAN+rVV10 single point with band energies, 3 runs (cell with vacuum): from 95 s (30 atoms, 28 k-points, bands at 22 k-points) to 5.9 min (80 atoms, 8 k-points, bands at 14 k-points) on 16 vCPUs (Intel Xeon), summing to 11 min.", "r²SCAN+rVV10 single point with band energies, 2 runs (10 atoms, bands at 1 k-point): 20 s (48 k-points) and 25 s (80 k-points) on 4 vCPUs (Intel Xeon).", "HSE06 single point (10 atoms, 48 k-points): 19 s on 16 vCPUs (AMD EPYC).", "HSE06 single point, 3 runs (cell with vacuum): from 67 s (20 atoms, 8 k-points) to 2.4 min (50 atoms, 2 k-points) on 16 vCPUs (Intel Xeon), summing to 5.1 min.", "Together these used 10 vCPU-hours.", "These runs were for 3 cuts of its faces together."]}}